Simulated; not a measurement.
{"formula": "Cu5ZnO8", "space_group": "F-43m", "property": "altermagnetism and spin splitting", "method": {"name": "r²SCAN", "program": "dft", "known_error": "Its classing of a given order agreed with a second analysis for all 137 antiferromagnets in our tests, so it is as sure as the calculated order and structure."}, "notes": ["These values belong to the calculated collinear order, which may well not be the real one, and another order would have others.", "The remaining notes are on the crystal's structure and ground state.", "r²SCAN can choose the wrong magnetic order, or give one to a crystal that really has none."], "caution": "The crystal's structure or ground state is in some doubt; see the notes after the results.", "values": {"is_altermagnet": false, "largest_spin_moment_within_a_sphere_μB": 0.96}, "structure": {"cell": {"a": 8.244}, "sites": [["Cu", "4a", 0, 0, 0], ["Cu", "16e", 0.6246, 0.6246, 0.6246], ["Zn", "4c", 0.25, 0.25, 0.25], ["O", "16e", 0.3858, 0.3858, 0.3858], ["O", "16e", 0.8652, 0.8652, 0.8652]], "relaxed_in": "r²SCAN", "starting_structure": "a calculated one from the Alexandria database"}, "ground_state": {"method": "r²SCAN", "program": "dft", "energy_above_hull_meV_per_atom": 21, "magnetic_order": "antiferromagnetic"}, "notes_on_the_results": {"notes": ["In the calculated order, spins are parallel out to 2.90 Å, and opposed in 2/3 of the Cu2–Cu2 pairs at 2.92 Å and in 1/3 of the Cu1–Cu2 pairs at 3.42 Å. An element's sites are numbered as they come in the structure. The real crystal's pattern can be another.", "It isn't an altermagnet, since a translation takes one spin's atoms to the other's, which makes the two spins' bands the same at every k-point. None of the orders that were searched is one.", "The remaining notes are on the crystal's structure and ground state.", "In its magnetic order, a distortion strains the crystal by up to 2.3% and shifts atoms by up to 0.04 Å, which is averaged out in the structure that is given.", "Without a U, the gap in r²SCAN of a compound with moments on an open d shell can be several times too narrow."]}}